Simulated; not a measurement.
{"formula": "Ti3GeC2", "space_group": "P6_3/mmc", "property": "band gap", "method": {"name": "HSE06, without phonons or spin–orbit coupling", "program": "dft", "known_error": "In our tests HSE06 closed several narrow gaps, of up to 0.3 eV, and an optical one of 0.75 eV. A zero can also be false where the real crystal has a lower symmetry."}, "values": {"band_gap_eV": 0.0}, "measured": ["Measured: band gap 0 eV (MAX phase, a metal, no gap)."], "structure": {"cell": {"a": 3.09, "c": 17.803}, "sites": [["Ti", "2a", 0, 0, 0], ["Ti", "4f", "1/3", "2/3", 0.1328], ["Ge", "2b", 0, 0, 0.25], ["C", "4f", "1/3", "2/3", 0.572]], "relaxed_in": "r²SCAN", "starting_structure": "a calculated one from the Materials Project"}, "ground_state": {"method": "r²SCAN", "program": "dft", "energy_above_hull_meV_per_atom": 0, "band_gap_eV": 0.0, "magnetic_order": "none"}, "run_times": {"this_property": ["HSE06 single point with band energies (12 atoms, 162 k-points, bands at 5 k-points): 99 s on 16 vCPUs (AMD EPYC)."]}}